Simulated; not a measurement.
{"formula": "K2CuCl4·2H2O", "space_group": "P4_2/mnm", "property": "surface energy and band edges", "of": {"face": "(1 0 1)", "termination": "H, with Cl at 0.64 Å beneath it as cut"}, "method": {"name": "r²SCAN on a slab, with HSE06 for the band edges that are marked so", "program": "dft", "known_error": "Magnets with a gap are untested, and on ten faces of other crystals ionisation energies were on average 0.8 eV too low in r²SCAN and 0.4 eV off in HSE06, and up to 1.7 and 1.1 too low."}, "notes": ["The slab was started in the crystal's magnetic order, and no other was tried at the face.", "The moments are sizes, for each element's outermost atoms, however deep those lie. Each is within a sphere whose radius is about 0.4 of its atom's shortest bond, so a change in that bond at the face changes the value by that alone.", "The cut breaks 9.9 K–Cl (3.30 Å) bonds per nm², besides 5.0 H–Cl (2.10 Å) contacts, for the two new faces together.", "The slab's atoms weren't shaken in DFT, so any distortion that orders the orbitals at the face may have been missed. In our tests with a U on six faces whose ions have a choice of orbitals, shaking lowered two surface energies, by 12 and 23%.", "The slab is bare and stoichiometric. A learned potential (PET-OMat) chose its cut and starting positions, from which r²SCAN relaxed it, with its middle held. A reconstruction may have been missed.", "The remaining notes are on the crystal's structure and ground state.", "r²SCAN can choose the wrong magnetic order, or give one to a crystal that really has none."], "caution": "The crystal's structure or ground state is in some doubt; see the notes after the results.", "structure": {"cell": {"a": 7.433, "c": 7.878}, "sites": [["K", "4d", 0, 0.5, 0.25], ["Cu", "2a", 0, 0, 0], ["O", "4e", 0, 0, 0.2471], ["H", "8j", 0.0757, 0.0757, 0.3201], ["Cl", "4f", 0.2164, 0.2164, 0], ["Cl", "4g", 0.2769, 0.7231, 0]], "relaxed_in": "r²SCAN", "starting_structure": "a measured one from the Crystallography Open Database", "slab": {"atoms": 78, "thickness_A": 16.2, "surface_cell": {"a": 7.43, "b": 10.83, "gamma": 90.0}}}, "values": {"surface_energy_J_per_m2": 0.2, "ionisation_energy_eV": 5.75, "electron_affinity_eV": 4.23, "ionisation_energy_hse06_eV": 6.61, "electron_affinity_hse06_eV": 3.21, "gap_at_face_eV": 1.51, "tensile_surface_stress_averaged_over_directions_N_per_m": 0.4, "outer_atoms_move_out_from_slab_middle_A": {"H": 0.17}, "moment_within_spheres_of_topmost_atoms_μB": {"Cu": 0.67}, "their_moment_within_spheres_in_the_crystal_μB": {"Cu": 0.67}}, "ground_state": {"method": "r²SCAN", "program": "dft", "energy_above_hull_meV_per_atom": 3, "magnetic_order": "ferromagnetic"}, "notes_on_the_results": {"notes": ["The remaining notes are on the crystal's structure and ground state.", "Without a U, the gap in r²SCAN of a compound with moments on an open d shell can be several times too narrow."]}, "run_times": {"this_property": ["The learned potential PET-OMat, first guess at the structure, which DFT may not use (26 atoms): 9 s on 4 vCPUs (Intel Xeon).", "The learned potential PET-OMat, screening and relaxations of candidate slabs, 4 runs: from 2.8 min (at most 96 atoms, 1 face) to 15 min (at most 200 atoms, 7 faces) on 16 vCPUs (AMD EPYC), summing to 28 min.", "r²SCAN relaxation in a fixed cell, 6 runs (spin-polarised, cell with vacuum): from 43 s (78 atoms, 9 k-points, 5 steps) to 2.3 min (78 atoms, 6 k-points, 5 steps) on 16 vCPUs, summing to 8.8 min.", "r²SCAN single point, 9 runs (spin-polarised, cell with vacuum): from 27 s (52 atoms, 4 k-points) to 99 s (78 atoms, 9 k-points) on 16 vCPUs (Intel Xeon), summing to 9.5 min.", "r²SCAN single point, 3 runs (26 atoms, spin-polarised): from 36 s (36 k-points) to 44 s (30 k-points) on 4 vCPUs (Intel Xeon), summing to 1.9 min.", "r²SCAN single point with band energies, 3 runs (78 atoms, spin-polarised, cell with vacuum): from 2.7 min (6 k-points, bands at 14 k-points) to 3.6 min (9 k-points, bands at 16 k-points) on 16 vCPUs (Intel Xeon), summing to 9.2 min.", "r²SCAN single point with band energies (26 atoms, 3×3×3 k-mesh, bands at 1 k-point, spin-polarised): 32 s on 4 vCPUs (Intel Xeon).", "HSE06 single point with band energies (26 atoms, 3×3×3 k-mesh, bands at 3 k-points, spin-polarised): 77 s on 16 vCPUs (Intel Xeon).", "HSE06 single point, 3 runs (52 atoms, 4 k-points, spin-polarised, cell with vacuum): 73 s to 5.2 min each on 16 vCPUs, summing to 11 min.", "Together these used 18 vCPU-hours.", "These runs were for 3 cuts of its faces together."]}}